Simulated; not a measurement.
{"formula": "AgAl3As2Te2", "space_group": "P-4m2", "property": "Seebeck coefficient against doping and temperature", "of": {"carriers": "holes"}, "method": {"name": "Boltzmann equation at a constant relaxation time, on HSE06's bands with spin–orbit coupling, as our own script fitted them to its levels and r²SCAN's", "program": "The DFT code and BoltzTraP2 26.3.1", "known_error": "In our only tests with gaps over 1 eV in r²SCAN, on three oxides and TiCoSb, whose gaps reach 2.2 eV, it fell short of all 14 measured coefficients, typically by a third. Our checks add no k-points between the lines that a note describes, so a value can occasionally be off by several times what they show, above all where many bands cross near an edge, as in a supercell."}, "notes": ["Each mass is that of one parabolic band with as many holes and the same conductivity or Seebeck coefficient.", "While one sign of carrier conducts, the coefficient depends on how the relaxation time changes with energy, and not on its length. The second set of values has scattering in proportion to the density of states, which in doped crystals missed measurements by more, nearly always falling short, and sometimes had the wrong sign.", "The highest power factor is sought among the dopings of 10¹⁷ to 10²¹ per cm³ that give the coefficient the carriers' own sign, and leave the Fermi level within 0.5 eV of the gap.", "Doping only moves the Fermi level in the static crystal's bands, which is crude at 10²¹ per cm³. Phonon drag and polarons are left out, and whether the crystal can be so doped or so heated isn't calculated.", "The remaining notes are on the crystal's structure and ground state.", "r²SCAN+rVV10 puts Cu's and Ag's filled d levels too high, so such a compound's gap is typically 0.6 to 1.1 eV too narrow, and can close."], "caution": "Some of these results are doubtful; see the notes after them.", "values": {"net_doping_per_cm3": [1e+18, 1e+19, 1e+20, 1e+21], "seebeck_coefficient_microvolt_per_K": {"300 K": [637, 442, 259, 79], "600 K": [713, 514, 317, 117], "900 K": [739, 541, 343, 140]}, "seebeck_coefficient_with_scattering_by_density_of_states_microvolt_per_K": {"300 K": [427, 236, 97, 86], "600 K": [620, 424, 246, 130], "900 K": [705, 512, 321, 158]}, "seebeck_coefficient_by_axis_microvolt_per_K": {"a": {"300 K": [643, 447, 262, 80], "600 K": [715, 516, 318, 119], "900 K": [740, 543, 344, 141]}, "c": {"300 K": [550, 358, 199, 43], "600 K": [661, 463, 268, 74], "900 K": [697, 499, 301, 105]}}, "conductivity_over_relaxation_time_1e18_per_ohm_m_s": {"300 K": [0.042, 0.42, 4.0, 36], "600 K": [0.037, 0.37, 3.6, 34], "900 K": [0.034, 0.34, 3.4, 31]}, "conductivity_over_relaxation_time_by_axis_1e18_per_ohm_m_s": {"a": {"300 K": [0.059, 0.59, 5.7, 53], "600 K": [0.053, 0.53, 5.3, 49], "900 K": [0.049, 0.49, 4.9, 46]}, "c": {"300 K": [0.008, 0.077, 0.59, 3.4], "600 K": [0.0041, 0.041, 0.39, 2.6], "900 K": [0.003, 0.03, 0.29, 2.2]}}, "undoped_seebeck_coefficient_microvolt_per_K": {"900 K": -195}, "undoped_seebeck_coefficient_with_scattering_by_density_of_states_microvolt_per_K": {"900 K": -732}, "undoped_seebeck_coefficient_by_axis_microvolt_per_K": {"a": {"900 K": -194}, "c": {"900 K": -223}}, "undoped_conductivity_over_relaxation_time_1e18_per_ohm_m_s": {"900 K": 0.0013}, "undoped_conductivity_over_relaxation_time_by_axis_1e18_per_ohm_m_s": {"a": {"900 K": 0.0019}, "c": {"900 K": 0.0001}}, "undoped_carriers_of_each_sign_per_cm3": {"900 K": 1.4e+16}, "fermi_level_below_the_valence_band_top_eV": {"300 K": [-0.09, -0.03, 0.03, 0.14], "600 K": [-0.28, -0.16, -0.03, 0.13], "900 K": [-0.47, -0.29, -0.11, 0.11]}, "conductivity_mass_in_electron_masses": {"300 K": [0.67, 0.67, 0.7, 0.77], "600 K": [0.77, 0.77, 0.77, 0.84], "900 K": [0.83, 0.83, 0.84, 0.9]}, "seebeck_mass_in_electron_masses": {"300 K": [3.0, 3.1, 3.4, 2.7], "600 K": [2.7, 2.7, 2.7, 2.2], "900 K": [2.2, 2.2, 2.2, 1.9]}, "highest_power_factor_over_relaxation_time_1e10_W_per_m_K2_s": {"300 K": 36, "600 K": 56, "900 K": 68}, "doping_at_that_power_factor_per_cm3": {"300 K": 3e+20, "600 K": 5e+20, "900 K": 6e+20}, "seebeck_coefficient_at_that_power_factor_microvolt_per_K": {"300 K": 164, "600 K": 181, "900 K": 185}, "gap_of_these_bands_eV": 1.46}, "structure": {"cell": {"a": 4.123, "c": 12.369}, "sites": [["Ag", "1a", 0, 0, 0], ["Al", "1d", 0, 0, 0.5], ["Al", "2f", 0.5, 0.5, 0.2775], ["As", "2g", 0, 0.5, 0.3886], ["Te", "2g", 0, 0.5, 0.8522]], "relaxed_in": "r²SCAN+rVV10", "starting_structure": "a calculated one, made by putting other elements into a structure from the Materials Project or the Crystallography Open Database and relaxing it with the learned potential PET-OMat"}, "ground_state": {"method": "r²SCAN+rVV10", "program": "dft", "energy_above_hull_meV_per_atom": 32, "magnetic_order": "none"}, "notes_on_the_results": {"notes": ["The bands are r²SCAN's, corrected by a fit to HSE06's own levels at 54 k-points. Near the edges the fit misses a point that is left out of it by about 1 meV, on average.", "The bands have a gap of 1.46 eV, against a gap of 1.13 eV in r²SCAN with spin–orbit coupling.", "The sums count the calculated bands' states within 1.2 eV of the band edges, with BoltzTraP2's limit on the Fermi function's argument (fd._FD_XMAX) set to 60. For the second set, our script finds the mean squared velocity at each energy in bins of 0.005 meV, on up to eight randomly shifted k-meshes.", "BoltzTraP2 interpolated the bands from 461 k-points that symmetry leaves distinct, and misses further points near the edges by about 1 meV. The crystal's lattice planes lie up to 12.4 Å apart, so each k-point near a band edge was put on a line of 12 across the zone, at right angles to those planes. As a check, the sums were repeated with lines of half as many, and with a Fourier series that is smoother from one line to the next, each time with other random shifts. That changes the given tables of Seebeck coefficients and conductivities by 2% or less, with a coefficient's size taken as at least 86 μV/K and at most 500.", "The undoped values hang on the gap, and the coefficient above all on the assumption that electrons and holes have the same relaxation time. At 900 K they hold only for a perfect crystal, since a real one's defects can outnumber so few carriers. At 300 and 600 K so few carriers cross the gap that they aren't given.", "The values without an axis are for grains of all orientations side by side. It can conduct under 5% as well along c as it does at best, so the coefficient there is of little use, and a few carriers of the other sign can set it."]}, "run_times": {"this_property": ["r²SCAN single point, 2 runs (8 atoms): 10 s (50 k-points) and 10 s (243 k-points) on 4 vCPUs.", "r²SCAN single point with band energies, 2 runs (8 atoms, 50 k-points): 9 s (bands at 10 k-points) and 12 s (bands at 42 k-points) on 4 vCPUs (AMD EPYC).", "r²SCAN+SOC single point with band energies, 5 runs (8 atoms, 50 k-points): from 21 s (bands at 30 k-points) to 45 s (bands at 121 k-points) on 16 vCPUs, summing to 2.8 min.", "r²SCAN+SOC single point with band energies (8 atoms, 50 k-points, bands at 6 k-points): 26 s on 4 vCPUs (AMD EPYC).", "Gaussian-process model of a hybrid's correction to the bands, 3 runs: 2 s each on 4 vCPUs (AMD EPYC), summing to 6 s.", "HSE06+SOC single point with band energies, 2 runs (8 atoms, 16 k-points, light settings): 3.3 min (bands at 20 k-points) and 4.1 min (bands at 28 k-points) on 16 vCPUs (AMD EPYC).", "BoltzTraP2, band interpolation and Boltzmann transport, 3 runs (8 atoms, 14 bands): from 16 s (395 irreducible k-points) to 18 s (461 irreducible k-points) on 4 vCPUs (AMD EPYC), summing to 51 s.", "Together these used 2.9 vCPU-hours."]}}